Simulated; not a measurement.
{"reaction": "GaH3 → GaH2 + H", "what": "Loss of H from gallium trihydride as a radical, in the gas", "about": "Each species is calculated as one uncharged molecule in vacuum, in its lowest form found, whatever its form in a real solid, liquid or vapour. Molecules are chosen to fill series, and some have never been made.", "series": ["Loss of H from MH3 as a radical, in the gas", "Loss of X from GaH2X as a radical, in the gas", "Loss of X from GaX3 as a radical, in the gas", "Loss of H from GaH2Z as a radical, in the gas", "Loss of H from GaHZ2 as a radical, in the gas", "Loss of H from GaHₙMe₃₋ₙ as a radical, in the gas", "Loss of H from GaHₙF₃₋ₙ as a radical, in the gas", "Loss of H from GaHₙI₃₋ₙ as a radical, in the gas", "Loss of H from GaHₙ(NMe2)₃₋ₙ as a radical, in the gas", "Loss of H from GaHₙCl₃₋ₙ as a radical, in the gas", "Loss of H from GaHₙEt₃₋ₙ as a radical, in the gas", "Loss of H from GaHₙBr₃₋ₙ as a radical, in the gas", "Loss of H from GaHₙ as a radical, in the gas"], "method": {"program": "The DFT code, in Gaussian basis sets, with all electrons and scalar relativity (X2C).", "structures": "Shapes, conformers and spins were searched with the learned potential OrbMol-v2. The lowest few of each spin were then relaxed in PBE0-D3(BJ), which also gave the harmonic vibrations. That used x2c-TZVPPall on C and H, and the energies' basis on other atoms.", "energies": "Single points on those structures, each with a search for lower electronic states, in x2c-TZVPPall (quadruple zeta from K on) with added diffuse functions, and with no counterpoise correction. Open shells are unrestricted, and so is a singlet where that lowers it. Each species has the spin that is lowest in ωB97M-V, which is the main method. ωB97M(2) is a double hybrid.", "CCSD(T)": "On restricted Hartree–Fock orbitals, in x2c-TZVPPall, plus MP2's change on going to x2c-QZVPPall with added diffuse functions. Hf to Hg instead have cc-pwCVTZ-PP and cc-pwCVQZ-PP, with core potentials. The valence is correlated, with any shells just under it, and the rest is frozen. It isn't extrapolated to a complete basis.", "thermal_terms": "An ideal gas at 1 bar, of rigid rotors with PBE0-D3(BJ)'s unscaled harmonic vibrations. The entropy of modes under about 100 cm⁻¹ is damped by Grimme's formula. Only one conformer counts, so entropies and free energies of floppy molecules are rough. All the methods share these terms, and the spin–orbit shift.", "charges_and_bond_orders": "Intrinsic charges and spin populations come from the DFT code's own form of intrinsic atomic orbitals, and bond orders are Wiberg–Mayer indices in similar orbitals.", "spin_orbit_coupling": "Only degenerate radicals' first-order lowering is counted, from their PBE0 orbitals, or for a free atom from the DFT code's built-in PBE atom."}, "check_against_measurements": "This reaction counts as unchecked, as the check had too few cases like it. On 36 measured main-group bond enthalpies (nearly all to H, halogens or alkyls, and none of them to Ga or In), ωB97M-V is off by a mean of 10 kJ/mol (3.1%), and passes the marks that were set beforehand.", "check_of_the_search": "Of 139 random reactions that were searched again, with 2.5 times the effort and other random starts, 0 of 263 species and 2 of 32 saddles came out over 4 kJ/mol lower. The largest fall in a barrier was 41 kJ/mol (13%). The reaction enthalpies moved by a mean of 0.1 kJ/mol (0.04%). That leaves out 1 whose repeat hadn't ended.", "products_less_reactants": {"enthalpy_at_298_K_kJ_per_mol": {"ωB97M-V": 336.7, "PBE0-D3(BJ)": 323.8, "r²SCAN-D4": 327.6, "ωB97M(2)": 339.2, "CCSD(T)": 341.3}, "agreement": "The 5 values agree on its sign. They span 17 kJ/mol, or 5% of ωB97M-V's.", "its_parts_kJ_per_mol": {"ωB97M-V electronic energy": 353.8, "spin–orbit shift": 0.0, "PBE0-D3(BJ) zero-point energy": -22.9, "heating to 298 K": 5.7}, "PBE0-D3(BJ)_entropy_at_298_K_J_per_mol_K": 121, "ωB97M-V_Gibbs_energy_at_1_bar_kJ_per_mol": {"298 K": 300, "500 K": 275, "700 K": 249}, "D3(BJ)_dispersion's_part_of_PBE0's_value_kJ_per_mol": 0.7}, "the_broken_bond_in_PBE0-D3(BJ)": {"ligand": "H", "distances_Å": {"Ga–H": 1.554}, "bond_order": 0.95, "relaxed_force_constant_N_per_m": 228, "ligand's_intrinsic_charge_e": -0.16, "ligand's_Bader_charge_e": -0.39, "electronic_energy_to_part_the_unrelaxed_fragments_kJ_per_mol": 341, "their_relaxation_afterwards_kJ_per_mol": {"the rest": -1, "the ligand": 0}}, "ceilings_on_the_rate": {"method": "A rough ceiling, as no path was searched: the equilibrium constant, times the rate at which the two products would rejoin if every collision of hard spheres 5 Å across did so, and at most kT/h. A barrier to rejoining, a change of spin or the need to line up makes the real rate lower, perhaps by powers of ten. It's the forward rate alone, in the high-pressure limit, so a small molecule at a reactor's pressure can be far slower, and a surface far faster. The rates aren't checked against measurements, and an error of 10 kJ/mol changes one 8-fold at 300 °C. The methods share their entropies, whose error can be tenfold too, and isn't in the spread.", "200 °C": {"log10_of_the_rate_per_s": {"ωB97M-V": -20.2, "PBE0-D3(BJ)": -18.8, "r²SCAN-D4": -19.2, "ωB97M(2)": -20.5, "CCSD(T)": -20.7}, "spread_across_methods_in_powers_of_ten": 1.9, "in_ωB97M-V": {"set_by": "the products' parting", "ΔH_kJ_per_mol": 339, "log10_of_the_prefactor_of_exp(−ΔH/RT)_per_s": 17.2}}, "300 °C": {"log10_of_the_rate_per_s": {"ωB97M-V": -13.7, "PBE0-D3(BJ)": -12.5, "r²SCAN-D4": -12.9, "ωB97M(2)": -13.9, "CCSD(T)": -14.1}, "spread_across_methods_in_powers_of_ten": 1.6, "in_ωB97M-V": {"set_by": "the products' parting", "ΔH_kJ_per_mol": 340, "log10_of_the_prefactor_of_exp(−ΔH/RT)_per_s": 17.3}}, "400 °C": {"log10_of_the_rate_per_s": {"ωB97M-V": -9.1, "PBE0-D3(BJ)": -8.1, "r²SCAN-D4": -8.4, "ωB97M(2)": -9.3, "CCSD(T)": -9.5}, "spread_across_methods_in_powers_of_ten": 1.4, "in_ωB97M-V": {"set_by": "the products' parting", "ΔH_kJ_per_mol": 340, "log10_of_the_prefactor_of_exp(−ΔH/RT)_per_s": 17.3}}}, "species": [{"species": "GaH3", "name": "gallium trihydride", "formula": "H3Ga", "spin": "singlet", "starts_relaxed": {"by the learned potential": 16, "by DFT, until clearly higher": 3}, "in_PBE0-D3(BJ)": {"bonds_to_the_centre": [{"ligand": "H", "count": 3, "distances_Å": {"Ga–H": 1.554}, "bond_order": 0.95, "relaxed_force_constant_N_per_m": 228, "ligand's_intrinsic_charge_e": -0.16}], "angles_degrees": {"H–Ga–H": [120]}, "centre's_charge_e": {"intrinsic": 0.47, "Bader": 1.18}, "dipole_moment_D": 0.0, "highest_filled_level_eV": -8.59, "orbital_gap_eV": 6.77, "zero_point_energy_kJ_per_mol": 49.2, "entropy_at_298_K_J_per_mol_K": 218, "strongest_harmonic_infrared_bands_[cm⁻¹,km/mol]": [[732, 157], [766, 275], [1989, 496]], "atoms_Å": "Ga 0.000 0.000 0.000; H 0.301 0.939 -1.200; H 1.107 -0.299 1.048; H -1.408 -0.639 0.152"}}, {"species": "GaH2", "name": "gallium dihydride", "formula": "H2Ga", "spin": "doublet", "⟨S²⟩_in_ωB97M-V": 0.752, "starts_relaxed": {"by the learned potential": 8, "by DFT, until clearly higher": 3}, "in_PBE0-D3(BJ)": {"bonds_to_the_centre": [{"ligand": "H", "count": 2, "distances_Å": {"Ga–H": 1.58}, "bond_order": 0.95, "relaxed_force_constant_N_per_m": 196, "ligand's_intrinsic_charge_e": -0.14}], "angles_degrees": {"H–Ga–H": [121]}, "centre's_charge_e": {"intrinsic": 0.29, "Bader": 0.75}, "centre's_intrinsic_spin_population": 0.84, "dipole_moment_D": 0.19, "highest_filled_level_eV": -5.59, "orbital_gap_eV": 3.2, "zero_point_energy_kJ_per_mol": 26.4, "entropy_at_298_K_J_per_mol_K": 225, "strongest_harmonic_infrared_bands_[cm⁻¹,km/mol]": [[737, 116], [1803, 93], [1872, 370]], "atoms_Å": "Ga 0.000 0.000 0.000; H -1.482 -0.367 0.408; H 0.833 -0.936 -0.963"}}, {"species": "H", "name": "hydrogen atom", "formula": "H", "smiles": "[H]", "spin": "doublet", "⟨S²⟩_in_ωB97M-V": 0.75}], "run_times": ["search over shapes, conformers and spins, with the learned potential OrbMol-v2, 2 runs (3 to 4 atoms): 14 to 20 s each on 4 vCPUs (AMD EPYC).", "PBE0-D3(BJ) relaxations and vibrations, in the DFT code, 3 runs (1 to 4 atoms): 4 to 53 s each on 4 vCPUs (AMD EPYC, Intel Xeon).", "single points in four functionals, with PBE0's charges and bond orders, in the DFT code, 3 runs (1 to 4 atoms): 7 to 22 s each on 4 vCPUs (AMD EPYC, Intel Xeon).", "CCSD(T) in a triple-zeta basis, and MP2 in a quadruple-zeta one, in the DFT code, 3 runs (1 to 4 atoms): 2 to 11 s each on 4 vCPUs (AMD EPYC).", "PBE0-D3(BJ) single points of the two unrelaxed fragments, in the DFT code (3 atoms): 7 s on 4 vCPUs (AMD EPYC)."]}